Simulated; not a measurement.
{"title": "The residual resistivity of IrAl (CsCl type) with F on sites of Ir, 11.8 for each 100 of all its sites, which is 24% of its Ir sites", "composition, at.%": {"Ir": 38.2, "Al": 50.0, "F": 11.8}, "the perfect crystal": "IrAl (CsCl type), Pm-3m (221)", "series": ["The residual resistivity of IrAl (CsCl type) with F on sites of Ir", "The residual resistivity of IrAl (CsCl type) with defects, about 12 for each 100 of all the crystal's sites", "The residual resistivity of aluminides with F on sites of the other element, about 12 for each 100 of all the crystal's sites"], "method": "The Kubo–Greenwood formula, summed by our own script on the levels and velocities of plane-wave PAW DFT in VASP 6.6.1, in r²SCAN, PBEsol and LDA, all on structures that PBEsol relaxed at 520 eV on 2×2×2 k-points. Each method has one self-consistent run on each cell, on 8 other inequivalent k-points, at 400 eV, with a Gaussian smearing of 0.1 eV and the PBE PAW datasets F, Al and Ir. The runs have no spin, and no moments were tried. A periodic cell conducts perfectly by itself, so each one's conductivity, as a mean over directions, was summed with an added scattering rate η of 0.1 to 0.5 eV (a Lorentzian's half width), and fitted to 1/(ρ + aη) + cη. The result is the cells' mean ρ, and the extrapolation is our own. The atoms are at rest, so it leaves out phonons, as well as grain boundaries, surfaces, spin–orbit coupling and localisation beyond the cell.", "structures found by": "Three supercells of different shapes each had 106 Ir and 106 Al sites. In each, 25 random Ir atoms were replaced by F. Each cell was shaken and relaxed on the learned potential PET-MAD, and PBEsol then relaxed its atoms and its cell. The disorder is frozen in, and wasn't annealed. We didn't calculate whether the crystal would hold so much, or would hold it in this form, so a real film may instead have other defects, clusters or a second phase.", "our tests": "We compared about 680 of our results with about 3 defects for each 100 sites, in PBEsol, with the dilute limit by another method and program, which they needn't match exactly. In hosts with ample carriers, about 530 defects with no spin gave a median of 0.99 times that limit, with four fifths between 0.78 and 1.22 times, and all between 0.3 and 2.5. Another 70 weak scatterers, whose limit is under 5 µΩ·cm, gave 0.8 to 2.3 times, and 34 that were run with spin 0.2 to 1.9. In semimetals and other hosts with few carriers, 46 gave 0.1 to 3.3 times. That leaves out the cases that we call unresolved and ten whose guests lay in another place, and no larger amount was compared. The functionals share these errors, so their spread is no bound on them.", "lab check": "This method narrowly passed its lab check on crystals. r²SCAN (or PBEsol, for three with moments) was off by a factor of 1.32 on average, where our limit for passing is 1.35, against the measured residual resistivities of 21 crystals with 2 to 26% of vacancies or solutes. It gave 0.6 to 1.3 times the measured value, but 3.5 times for one nitride whose perfect crystal is unstable. It put in the right order all ten pairs that differ only in amount, and whose measured values differ by over 20%. None had interstitials or exchanged atoms, and none was of NiAl, TiN, Ru, Mo, Rh or Ir.", "doubts": ["Spin–orbit coupling, which these values lack, raised the resistivity of a lone defect of their sort by 22% in our other runs.", "Some of these results are doubtful; see the notes after them."], "results": {"r²SCAN": {"the residual resistivity, in µΩ·cm": 189, "the same from each cell alone, µΩ·cm": [201, 195, 171], "the same from η of 0.2 to 0.6 eV, µΩ·cm": 192, "the same for the perfect crystal, which should give zero, µΩ·cm": 1.2, "states at the Fermi level, per eV and atom": 0.21, "the perfect crystal's states there": 0.18}, "PBEsol": {"the residual resistivity, in µΩ·cm": 178, "the same from each cell alone, µΩ·cm": [187, 181, 165], "the same from η of 0.2 to 0.6 eV, µΩ·cm": 181, "the same for the perfect crystal, which should give zero, µΩ·cm": 1.9, "states at the Fermi level, per eV and atom": 0.23, "the perfect crystal's states there": 0.19}, "LDA": {"the residual resistivity, in µΩ·cm": 175, "the same from each cell alone, µΩ·cm": [182, 179, 164], "the same from η of 0.2 to 0.6 eV, µΩ·cm": 179, "the same for the perfect crystal, which should give zero, µΩ·cm": 2.2, "states at the Fermi level, per eV and atom": 0.23, "the perfect crystal's states there": 0.19}}, "the methods' range, as % of their mean": 8, "the resistivity over the number of defects for each 100 of all the sites, µΩ·cm": {"r²SCAN": 16, "PBEsol": 15, "LDA": 15}, "each element's rough share of the states at the Fermi level within the atoms' spheres, in r²SCAN, %": {"Ir": 87, "Al": 10, "F": 3}, "the relaxed cells, in PBEsol": {"density, g/cm³": 11.0, "the perfect crystal's density, g/cm³": 13.6, "swelling over the perfect crystal with as many sites, % by volume (unsure by 0.5 points or more)": 0.7, "the largest principal strain of any cell against the perfect crystal, at equal volumes, % (unsure by up to 2 points)": 1.0, "rms move of the atoms from their sites, Å": 0.46, "shortest and typical distance from an atom of the first element to the nearest of the second, Å": {"F–F": [2.15, 2.33], "F–Ir": [2.31, 2.91], "F–Al": [1.77, 1.9], "Ir–Ir": [2.78, 2.92], "Ir–Al": [2.36, 2.53], "Al–Al": [2.67, 2.86]}}, "the first cell": {"vectors, Å": [[0.009, -11.951, 5.97], [3.062, -6.037, -12.058], [15.024, 2.968, 2.968]], "atoms, Å": [["F", 3.01, -4.16, -7.9], ["F", 3.93, -12.1, -5.77], ["F", 3.17, -9.26, -10.04], ["F", 16.46, -3.12, -1.72], ["F", 2.67, -4.81, -3.07], ["F", 2.4, -2.46, -2.97], ["F", 6.12, -11.52, 2.36], ["F", 5.55, -7.34, -6.15], ["F", 9.12, -15.44, -5.53], ["F", 3.75, -5.98, -5.05], ["F", 5.24, -6.25, 3.04], ["F", 5.34, -4.8, -6.31], ["F", 6.72, -2.95, -0.48], ["F", 9.7, -11.52, -3.1], ["F", 7.37, -3.42, -6.11], ["F", 13.35, -11.91, -6.06], ["F", 15.05, -10.23, -5.03], ["F", 12.1, -3.18, 1.82], ["F", 12.05, -2.64, 4.49], ["F", 11.93, -1.54, 0.07], ["F", 15.08, -12.44, -4.54], ["F", 12.02, -4.86, 4.82], ["F", 14.92, -4.54, -2.97], ["F", 14.74, -2.97, -4.91], ["F", 16.86, -3.16, -4.01], ["Al", 4.53, -10.41, -7.62], ["Al", 4.66, -16.49, -4.76], ["Al", 4.37, -13.59, -4.53], ["Al", 4.65, -13.59, -1.58], ["Al", 4.54, -10.54, -4.64], ["Al", 4.55, -10.46, -1.59], ["Al", 4.64, -10.49, 1.47], ["Al", 4.65, -10.45, 4.41], ["Al", 4.64, -7.69, -7.76], ["Al", 4.55, -7.51, -4.54], ["Al", 4.48, -7.38, -1.63], ["Al", 4.65, -7.42, 1.5], ["Al", 4.76, -7.53, 4.53], ["Al", 4.77, -4.52, -7.97], ["Al", 4.52, -4.35, -4.72], ["Al", 4.59, -4.46, -1.54], ["Al", 4.73, -4.39, 1.38], ["Al", 7.51, -10.32, -7.46], ["Al", 4.62, -13.47, 1.41], ["Al", 4.58, -1.53, -1.73], ["Al", 4.63, -1.6, 1.37], ["Al", 7.65, -16.43, -4.74], ["Al", 7.73, -13.39, -4.55], ["Al", 7.64, -13.4, -1.71], ["Al", 7.44, -10.36, -4.63], ["Al", 7.56, -10.5, -1.67], ["Al", 7.54, -10.55, 1.47], ["Al", 7.53, -10.48, 4.46], ["Al", 7.6, -7.46, -7.6], ["Al", 7.52, -7.42, -4.59], ["Al", 7.55, -7.47, -1.56], ["Al", 7.58, -7.46, 1.46], ["Al", 7.62, -7.44, 4.56], ["Al", 10.72, -13.44, -4.79], ["Al", 7.66, -4.52, -7.63], ["Al", 7.65, -4.51, -4.6], ["Al", 7.52, -4.45, -1.46], ["Al", 7.46, -4.6, 1.58], ["Al", 7.51, -4.56, 4.48], ["Al", 7.49, -13.45, 1.46], ["Al", 7.38, -1.47, -1.64], ["Al", 7.51, -1.54, 1.5], ["Al", 10.6, -7.49, -7.58], ["Al", 7.56, -10.42, 7.37], ["Al", 10.44, -13.53, -1.53], ["Al", 10.56, -10.55, -4.59], ["Al", 10.47, -10.54, -1.62], ["Al", 10.54, -10.54, 1.41], ["Al", 10.61, -10.63, 4.48], ["Al", 10.58, -7.46, -4.54], ["Al", 10.55, -7.49, -1.57], ["Al", 10.55, -7.58, 1.37], ["Al", 10.54, -7.57, 4.39], ["Al", 13.58, -13.52, -4.63], ["Al", 10.56, -4.52, -7.56], ["Al", 10.48, -4.47, -4.63], ["Al", 10.59, -4.44, -1.5], ["Al", 10.62, -4.49, 1.49], ["Al", 10.24, -4.55, 4.58], ["Al", 10.43, -1.59, -4.6], ["Al", 10.62, -1.56, -1.46], ["Al", 10.53, -1.45, 1.53], ["Al", 13.62, -7.58, -7.59], ["Al", 10.56, 1.38, 1.41], ["Al", 13.73, -13.52, -1.64], ["Al", 13.3, -10.56, -4.66], ["Al", 13.61, -10.54, -1.64], ["Al", 13.54, -10.53, 1.4], ["Al", 13.51, -10.59, 4.41], ["Al", 13.64, -7.46, -4.55], ["Al", 13.62, -7.38, -1.6], ["Al", 13.57, -7.59, 1.38], ["Al", 13.54, -7.51, 4.44], ["Al", 13.5, -7.48, 7.38], ["Al", 13.59, -4.49, -7.58], ["Al", 13.67, -4.54, -4.48], ["Al", 13.43, -4.42, -1.5], ["Al", 13.5, -4.53, 1.54], ["Al", 13.74, -4.48, 4.51], ["Al", 16.82, -10.33, -4.42], ["Al", 13.49, -1.55, -4.59], ["Al", 13.61, -1.7, -1.72], ["Al", 13.36, -1.62, 1.51], ["Al", 13.55, -1.54, 4.59], ["Al", 13.45, 1.42, 1.37], ["Al", 16.48, -4.43, -7.54], ["Al", 16.52, -13.49, -1.66], ["Al", 16.63, -10.63, -1.59], ["Al", 16.54, -10.51, 1.38], ["Al", 1.57, -13.4, 1.51], ["Al", 16.6, -7.55, -4.61], ["Al", 16.62, -7.63, -1.58], ["Al", 1.55, -10.45, -1.51], ["Al", 1.56, -10.43, 1.43], ["Al", 1.54, -10.48, 4.44], ["Al", 16.96, -4.82, -4.9], ["Al", 16.36, -4.91, -1.8], ["Al", 1.59, -7.45, -1.53], ["Al", 1.6, -7.47, 1.47], ["Al", 4.58, -13.52, -7.57], ["Al", 16.25, -1.62, -4.66], ["Al", 1.58, -4.31, -4.54], ["Al", 1.59, -4.58, -1.53], ["Al", 1.55, -4.45, 1.52], ["Al", 1.56, -1.53, -1.59], ["Al", 4.7, -7.59, -10.74], ["Ir", 0.06, -6.04, 3.02], ["Ir", 15.01, 2.9, 2.83], ["Ir", 3.04, -15.09, -6.14], ["Ir", 3.0, -12.03, -2.94], ["Ir", 3.11, -11.88, -0.01], ["Ir", 3.06, -11.77, 2.93], ["Ir", 3.06, -9.08, -6.03], ["Ir", 3.04, -8.96, -3.07], ["Ir", 3.09, -8.92, -0.05], ["Ir", 3.17, -8.85, 2.95], ["Ir", 3.33, -6.22, -9.38], ["Ir", 3.15, -5.95, 0.04], ["Ir", 2.92, -5.9, 3.04], ["Ir", 2.96, -14.72, 0.05], ["Ir", 3.06, -3.05, -0.06], ["Ir", 3.1, -0.05, -0.16], ["Ir", 6.08, -14.98, -6.18], ["Ir", 6.2, -14.95, -3.24], ["Ir", 6.32, -12.04, -6.15], ["Ir", 5.99, -11.98, -3.21], ["Ir", 6.09, -12.02, -0.29], ["Ir", 6.22, -9.01, -9.12], ["Ir", 6.02, -8.94, -3.06], ["Ir", 6.07, -9.0, -0.03], ["Ir", 6.16, -8.93, 2.98], ["Ir", 6.24, -6.04, -9.23], ["Ir", 6.11, -5.96, -3.04], ["Ir", 6.09, -6.04, -0.05], ["Ir", 6.03, -3.12, -3.2], ["Ir", 6.07, -2.97, 3.04], ["Ir", 6.0, -0.09, -0.06], ["Ir", 9.15, -14.94, -3.03], ["Ir", 9.12, -11.94, -6.08], ["Ir", 8.98, -12.0, -0.03], ["Ir", 9.11, -12.02, 2.99], ["Ir", 9.05, -8.97, -6.01], ["Ir", 8.99, -8.85, -3.08], ["Ir", 9.03, -9.0, -0.09], ["Ir", 9.05, -9.04, 2.92], ["Ir", 9.16, -9.05, 5.91], ["Ir", 9.13, -5.98, -9.14], ["Ir", 9.08, -6.05, -6.09], ["Ir", 9.07, -5.92, -3.04], ["Ir", 9.05, -5.97, -0.07], ["Ir", 9.13, -6.03, 2.92], ["Ir", 8.99, -2.99, -2.96], ["Ir", 9.19, -3.03, 0.09], ["Ir", 9.0, -3.01, 2.99], ["Ir", 8.95, -0.11, -0.03], ["Ir", 12.08, -14.98, -3.13], ["Ir", 12.18, -12.07, -3.05], ["Ir", 11.98, -12.04, -0.14], ["Ir", 12.06, -12.06, 2.89], ["Ir", 12.05, -8.93, -6.07], ["Ir", 12.04, -9.03, -3.07], ["Ir", 12.05, -9.06, -0.12], ["Ir", 12.04, -9.13, 2.91], ["Ir", 12.06, -9.05, 5.86], ["Ir", 12.09, -6.02, -9.06], ["Ir", 12.09, -5.96, -6.06], ["Ir", 12.03, -5.99, -3.08], ["Ir", 12.05, -6.02, -0.1], ["Ir", 12.08, -6.24, 2.76], ["Ir", 12.01, -3.02, -6.13], ["Ir", 11.98, -3.04, -3.14], ["Ir", 12.05, -0.01, 2.99], ["Ir", 15.08, -15.07, -3.18], ["Ir", 15.02, -11.98, -0.11], ["Ir", 15.05, -12.02, 2.9], ["Ir", 15.04, -8.87, -2.95], ["Ir", 15.05, -9.0, -0.05], ["Ir", 15.06, -9.0, 2.93], ["Ir", 15.02, -9.07, 5.88], ["Ir", 15.04, -5.98, -6.09], ["Ir", 15.05, -5.97, 0.0], ["Ir", 15.06, -6.0, 2.97], ["Ir", 15.11, -6.09, 5.92], ["Ir", 14.83, -3.05, 0.12], ["Ir", 15.13, -3.0, 3.0], ["Ir", 14.85, -0.19, -0.12], ["Ir", 15.0, -0.06, 2.65]]}, "notes_on_the_results": {"doubts": ["In the relaxation up to 12% of a cell's atoms on sites moved by over 0.6 Å, so the lattice has partly rebuilt itself, and the name says only how it began.", "A relaxation stopped early, with forces of up to 0.09 eV/Å and pressures of up to 0.1 GPa."]}, "run_times": ["relaxations with the learned potential PET-MAD, and not DFT, 4 runs (212 atoms): 33 to 74 s each on 4 vCPUs (AMD EPYC, Intel Xeon).", "PBEsol relaxation, in VASP, 12 runs (212 atoms): 1,059 to 7,749 s each on 32 vCPUs (AMD EPYC, Intel Xeon).", "r²SCAN single point with optical matrix elements, in VASP, 6 runs (212 atoms): 1,613 to 3,956 s each on 32 vCPUs (AMD EPYC, Intel Xeon).", "PBEsol single point with optical matrix elements, in VASP, 6 runs (212 atoms): 1,077 to 2,620 s each on 32 vCPUs (AMD EPYC, Intel Xeon).", "LDA single point with optical matrix elements, in VASP, 6 runs (212 atoms): 1,101 to 2,207 s each on 32 vCPUs (AMD EPYC)."]}